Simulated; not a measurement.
{"fragment": "acac", "formula": "C5H7O2", "abbreviations": {"acac": "acetylacetonate, C5H7O2"}, "face": "θ-CuAl₂(101)", "about": "Part of a network of reactions for the thermal atomic layer deposition of CuAl2 on itself. The slab was cut from the crystal at rev-vdW-DF2's lattice (a = 6.044, c = 4.870 Å), and is 6.3 Å thick, with its lowest 42% of atoms held and Al and Cu outermost. In rev-vdW-DF2 its surface energy is 20% above that of the lowest face that was tried, (001), at chemical potentials midway between those of the film's equilibria with its two neighbouring solids. In rev-vdW-DF2's tests of this slab with Cl, CO and an adatom, a finer k-mesh than the energies' moved an energy of adsorption by up to 0.03 eV (2.5%), a wider cell (where the site was the same) by 0.01 eV (1.1%), and more held layers by 0.11 eV (10.4%), where the percentages are of those energies' mean size. By rev-vdW-DF2's static energies this ending would take up more Al even at the film's Al-poor limit, so a lone fragment here binds to a face that would probably be partly covered. The film is taken to be this form of the crystal, though it may grow in another, or be amorphous.", "method": "Plane-wave PAW DFT. rev-vdW-DF2 made the structures and vibrations, from starts that learned potentials proposed, and r²SCAN+rVV10, optB88-vdW and RPBE are single points on those structures. optB88-vdW is close kin to rev-vdW-DF2, so their agreement shows little, and RPBE has no dispersion, so it binds large fragments too weakly. A star marks what is adsorbed. Each fragment is alone in its cell on a clean face, where a film that grows is crowded and rough. Energies are electronic, with no zero-point energy unless they say so. The slab is Al48Cu24, with its lowest 30 atoms held, in a cell of 1.41 nm² by 25 Å, with a dipole correction. Its k-mesh is 2×2 shifted for structures and 3×3 shifted for energies, which are extrapolated from a Gaussian smearing of 0.2 eV. Each energy had a search for lower electronic states. rev-vdW-DF2's also tested for a magnet, and the other methods have spin only where it found one. Free molecules and solids were relaxed in rev-vdW-DF2 too, in cells and meshes of their own, and each method has one cutoff for them and the slab. Atoms count as bonded within 1.22 times the sum of their covalent radii plus 0.1 Å, and hollows of different stacking aren't told apart. Wavenumbers are with the slab held still, so by the reduced mass the stretch of a bond to one of its atoms is too low, by up to about half where that atom is much the lighter.", "search": "The learned potential PET-MAD relaxed 112 starts, which were made by docking it at random sites. It then tried 96 changes to the lowest. Another learned potential relaxed 144 more starts. DFT relaxed 5 of the proposed structures.", "known_errors": ["Against 9 binding energies of H, O and small molecules on Ru, Rh and Ir, derived from measurements, the mean absolute error was 0.33 eV (29% of the mean size) in rev-vdW-DF2, 0.49 (43%) in r²SCAN+rVV10, 0.33 (29%) in optB88-vdW and 0.29 (25%) in RPBE. In rev-vdW-DF2, all of them were too strong. RPBE's error is mostly that of NH₃ and two alkanes, which it binds too weakly or not at all. In rev-vdW-DF2, 7 differences between them of over 0.2 eV (0.61 on average) were 25% off, and 100% had the right sign. So rev-vdW-DF2 missed our pass mark (0.2 eV and 25%, with differences under 50% off and 85% right in sign). Trends between faces are barely tested. No measured case had a halogen, a precursor or a large ligand, or was on Mo or a compound.", "A random 75 early fragments were searched again, about three times as hard and from another seed. In rev-vdW-DF2 that found a state over 0.1 eV lower (3% of a mean formation energy) in 6 of them, by at most 0.8 eV. The larger ones among them had had about 50 to 65 starts on PET-MAD, where later ones have 112."], "first_starts_that_became_something_else_on_PET-MAD": {"CH3CCHC(CH3)O* + O*": 6}, "formation_energy_eV": {"reaction": "5 CH4(g) + 2 H2O(g) → acac* + 8.5 H2(g)", "rev-vdW-DF2": 3.36, "r²SCAN+rVV10": 3.88, "optB88-vdW": 3.08, "RPBE": 5.17, "range": "2.09 eV, 54% of their mean size (0.80 eV without RPBE)", "signs": "agree"}, "in_rev-vdW-DF2": {"bonded": "O to 1 Al (×2)", "bonds_to_the_slab_Å": {"O6–Al(s)": [1.85], "O14–Al(s)": [1.87]}, "own_bonds_Å": {"C1–C5": 1.49, "C5–O6": 1.29, "C5–C7": 1.4, "C7–C9": 1.4, "C9–C10": 1.49, "C9–O14": 1.31}, "bader_charge_e": -1.02, "bader_charges_e": {"C1": 0.01, "C5": 0.73, "O6": -1.33, "C7": -0.04, "C9": 0.69, "C10": 0.01, "O14": -1.32}, "work_function_eV": {"clean": 4.6, "with_it": 3.72}, "largest_move_of_a_slab_atom_Å": 0.47, "poses_and_their_eV_above_it_on_the_structures_mesh": [["O to 1 Al (×2)", 0.0], ["C to 1 Al; O to 2 Al (×2); C to 1 Cu (×2)", 0.17]], "structure_Å": "C1 0.00 0.00 3.44; H2 0.96 0.09 2.90; H3 -0.44 1.01 3.47; H4 0.19 -0.35 4.46; C5 -0.90 -0.92 2.68; O6 -1.17 -0.54 1.47; C7 -1.38 -2.11 3.24; H8 -1.09 -2.35 4.26; C9 -2.18 -3.01 2.54; C10 -2.62 -4.31 3.13; H11 -2.17 -5.13 2.55; H12 -2.33 -4.41 4.19; H13 -3.71 -4.41 3.03; O14 -2.58 -2.80 1.32; Al(s) -2.28 -1.32 0.21"}, "run_times": ["a search for a fragment's poses with the learned potential PET-MAD (86 atoms): 931 s on 16 vCPUs (Intel Xeon).", "relaxations with a learned potential, and not DFT (86 atoms): 22 s on one shared H100.", "rev-vdW-DF2 relaxation of a slab, 6 runs (72 to 86 atoms): 53 to 271 s each on 16 vCPUs (AMD EPYC, Intel Xeon).", "rev-vdW-DF2 single point on a slab, with a search for lower electronic states, 3 runs (72 to 86 atoms): 18 to 295 s each on 16 vCPUs (AMD EPYC, Intel Xeon).", "r²SCAN+rVV10 single point on a slab, with a search for lower electronic states, 2 runs (72 to 86 atoms): 152 to 322 s each on 16 vCPUs (AMD EPYC, Intel Xeon).", "optB88-vdW single point on a slab, with a search for lower electronic states, 2 runs (72 to 86 atoms): 32 to 72 s each on 16 vCPUs (AMD EPYC, Intel Xeon).", "RPBE single point on a slab, with a search for lower electronic states, 2 runs (72 to 86 atoms): 27 to 55 s each on 16 vCPUs (AMD EPYC, Intel Xeon).", "rev-vdW-DF2 force constants of an adsorbate by finite differences in the DFT code, 3 runs (86 atoms): 369 to 922 s each on 16 vCPUs (AMD EPYC, Intel Xeon)."]}